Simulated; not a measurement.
{"formula": "C4H8ClN", "space_group": "P2_1/c", "property": "Bader charges", "method": {"name": "r²SCAN+rVV10, with Bader's analysis of an all-electron density by linearised augmented plane waves (LAPW), on the structure that was relaxed by PAW", "program": "dft", "known_error": "We give no figure for the error by LAPW, which is used since the crystal has a C–C bond under 1.3 Å. How the electrons of a short C–C bond, triple or double, are divided between its two carbons is sensitive to the method and the basis, so those carbons' own charges are less sure than an element's mean."}, "notes": ["Sites are numbered by element in the order of the structure's list, and are given only where an element's atoms differ by 0.05 e or more.", "A Bader charge is not an oxidation state: in a salt it's usually smaller, and in an alloy it also counts how the atoms share the space.", "Our own script averages the atoms' charges, and gives any maximum of the density on a bond between two like atoms of a non-metal or metalloid to those atoms.", "The remaining notes are on the crystal's structure and ground state.", "In a crystal of molecules, the gap in r²SCAN+rVV10 was typically 35 to 45% narrower than by G₀W₀ in our tests."], "structure": {"cell": {"a": 10.344, "b": 5.559, "c": 11.824, "beta": 123.28}, "sites": [["C", "4e", 0.0587, 0.1374, 0.1596], ["C", "4e", 0.102, 0.6212, 0.3831], ["C", "4e", 0.1901, 0.1622, 0.191], ["C", "4e", 0.196, 0.6763, 0.982], ["H", "4e", 0.1122, 0.6304, 0.2956], ["H", "4e", 0.1506, 0.0524, 0.9322], ["H", "4e", 0.1555, 0.5014, 0.9332], ["H", "4e", 0.1889, 0.6826, 0.0705], ["H", "4e", 0.305, 0.1824, 0.2141], ["H", "4e", 0.3777, 0.7147, 0.9509], ["H", "4e", 0.4103, 0.6479, 0.5883], ["H", "4e", 0.4213, 0.5489, 0.0865], ["N", "4e", 0.3608, 0.6993, 0.0296], ["Cl", "4e", 0.4826, 0.7029, 0.3441]], "relaxed_in": "r²SCAN+rVV10", "starting_structure": "a measured one from the Crystallography Open Database"}, "values": {"mean_charges_e": {"C": 0.02, "H": 0.23, "N": -1.13, "Cl": -0.77}, "charges_of_unlike_sites_e": {"C1": -0.42, "C2": 0.12, "C3": 0.01, "C4": 0.36, "H1": 0.05, "H2": 0.05, "H3": 0.03, "H4": 0.06, "H5": 0.2, "H6": 0.47, "H7": 0.48, "H8": 0.48}, "mean_basin_volumes_Å3": {"C": 12.7, "H": 5.2, "N": 13.0, "Cl": 34.2}}, "ground_state": {"method": "r²SCAN+rVV10", "program": "dft", "energy_above_hull_meV_per_atom": 250, "magnetic_order": "none"}, "notes_on_the_results": {"notes": ["The remaining notes are on the crystal's structure and ground state.", "Its volume ends 7% smaller than in the measured structure from which it began. The calculation leaves out thermal and zero-point expansion."]}, "run_times": {"this_property": ["r²SCAN+rVV10 all-electron LAPW single point with Bader charges (56 atoms, 80 k-points): 3.2 min on 16 vCPUs (Intel Xeon)."]}}